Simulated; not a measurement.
{"formula": "TlCe(CO3)2", "space_group": "C2/c", "property": "refractive index and optical absorption", "method": {"name": "r²SCAN+U by independent particles, moved to HSE06's gap, without excitons, local fields, phonons or spin–orbit coupling", "program": "dft", "known_error": "We have no test on magnets, and in our tests on 54 other crystals with direct gaps over 1.2 eV, it missed the refractive index measured below the gap by 3% on average."}, "notes": ["Spin–orbit coupling, which is left out, splits a partly filled f shell, and may change the gap and this spectrum markedly.", "The onsets share the error of HSE06's gap. We have no test on such magnets, and in our tests on 44 magnetic insulators of 3d metals HSE06 missed the measured gap by 0.7 eV on average.", "Coordinates of k are in the reciprocal axes of the conventional cell.", "The remaining notes are on the crystal's structure and ground state.", "In our tests on UO₂, CeO₂ and CeF₃, the gap in r²SCAN+U was about 1 to 3 eV too narrow (against the measured gaps in Chen and Kaltsoyannis, J. Phys. Chem. C 126, 11426, 2022; Lukens et al., Chemical Science, 2023; and Itoh et al., Journal of Luminescence, 2009).", "r²SCAN+U can choose the wrong magnetic order, or give one to a crystal that really has none."], "caution": "Some of these results are doubtful; see the notes after them.", "values": {"refractive_index_at_long_wavelengths": 1.73, "electronic_permittivity": 2.98, "refractive_index_at_589_nm": 1.75, "refractive_index_at_589_nm_by_polarisation": {"at 22° from c": 1.67, "along b": 1.77, "at 44° from a": 1.8}, "birefringence_at_long_wavelengths": 0.119, "birefringence_at_589_nm": 0.124, "abbe_number": 55, "onset_of_direct_absorption_at_1_per_μm_eV": 5.48, "onset_above_band_gap_eV": 1.03, "onset_of_direct_absorption_at_10_per_μm_eV": 7.34, "direct_absorption_at_589_nm_per_μm": 0, "efficiency_of_an_ideal_solar_cell_0.5_μm_thick_by_direct_absorption_percent": 0.0}, "structure": {"cell": {"a": 8.986, "b": 9.786, "c": 7.208, "beta": 111.88}, "sites": [["Tl", "4e", 0, 0.1174, 0.25], ["Ce", "4e", 0, 0.6068, 0.25], ["C", "8f", 0.2314, 0.3835, 0.2609], ["O", "8f", 0.0915, 0.3851, 0.1153], ["O", "8f", 0.1716, 0.2146, 0.7192], ["O", "8f", 0.2356, 0.0158, 0.6161]], "relaxed_in": "r²SCAN+U (U = 1 eV on Ce)", "starting_structure": "a calculated one from the Alexandria database"}, "ground_state": {"method": "r²SCAN+U", "program": "dft", "energy_above_hull_meV_per_atom": 0, "magnetic_order": "ferromagnetic", "kind_of_order_is_decided_in_this_method": false}, "notes_on_the_results": {"notes": ["Every transition is moved up by 2.41 eV, which makes the least direct gap 4.46 eV, as in HSE06. That is also its band gap, to within 0.02 eV.", "The transition across r²SCAN+U's least direct gap, at a point near k = (0.16, 0, −0.26), is forbidden or nearly so: its Kane energy 2|p|²/m is under 0.01 eV. No transition at that point up to 3.0 eV higher has a mean Kane energy of 1 eV.", "Direct absorption that is under 1 per μm, but can still matter in a thick piece, begins at the least direct gap of 4.46 eV.", "Some polarisation reaches 1 per μm at 5.12 eV, but from 6.15 to 6.55 eV none does, and only at 6.63 eV do they all. The first polarisation lies at 27° from c and the last at 33° from c, 5° apart. In between, the strongest absorption falls back to 0.30 per μm, at 5.36 eV.", "Up to 11 eV, the mean ε₂, smoothed by 0.1 eV, has a peak of 5.2 at 9.5 eV.", "The shift exceeds the gap that it corrects, so the strength of the absorption near the edge is uncertain. Where that absorption is strong, the index is uncertain too, even at long wavelengths. In a magnet one shift for all transitions is crude, and those within an ion's own shell, which colour many such crystals, are missing. Local fields, which are strong in a molecule or a molecular ion, would lower the index most along its bonds, and can halve the birefringence, though they hardly changed a carbonate's. With Tl, spin–orbit coupling could lower the edge by anything from almost nothing to about 1.2 eV, and no value from this spectrum is corrected for that. If p, d or f levels of Tl form a band edge, spin–orbit coupling mixes them, which can brighten a weak or forbidden transition, though not one that parity forbids, and can shrink the spread between polarisations. r²SCAN+U misplaces the f levels of Ce, so the transitions from or to them are unreliable.", "A weaker band lies below the main absorption, and the onset at 1 per μm may be either's.", "The remaining notes are on the crystal's structure and ground state.", "The magnetic order is undecided, since the lowest states are too close to rank with confidence."]}, "run_times": {"this_property": ["HSE06 single point with band energies (20 atoms, 45 k-points, bands at 7 k-points, spin-polarised): 15 min on 16 vCPUs (Intel Xeon).", "r²SCAN+U single point with independent-particle optics, 2 runs (20 atoms, 144 k-points, spin-polarised): 40 s (1 k-point for the optics, 54 empty bands) and 8.1 min (87 empty bands, k·p interpolation between the k-points) on 16 vCPUs (AMD EPYC).", "Together these used 6.3 vCPU-hours."]}}